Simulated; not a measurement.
{"formula": "Fe3Si", "space_group": "Fm-3m", "property": "sound speeds, the Debye temperature, and rough estimates of the thermal conductivity", "method": {"name": "Christoffel's equation for sound, starting from the crystal as relaxed in LDA", "program": "dft", "run_in": "LDA", "by_quantity": ["Debye temperature, longitudinal speed of sound, transverse speed of sound: LDA, from the elastic constants"], "in_general": "The elastic constants, from strained cells in the ground state's own method, give the speeds and the Debye temperature. Cahill's model gives the conductivity of a glass, and Slack's formula a rough one for the crystal, with no scattering calculated and the anharmonicity guessed from Poisson's ratio. In our test on 51 measured crystals, with r²SCAN's elastic constants, Slack's was typically off by a factor of 2.6, either way. The ground state's own program gives the stresses. Our own scripts fit the elastic constants to them, and apply the published formulas."}, "structure": {"cell": {"a": 5.461}, "sites": [["Fe", "4a", 0, 0, 0], ["Fe", "8c", 0.25, 0.25, 0.25], ["Si", "4b", 0.5, 0.5, 0.5]], "relaxed_in": "LDA", "starting_structure": "a measured one from the Crystallography Open Database"}, "values": {"longitudinal_sound_speed_of_a_polycrystal_in_km/s": 7.31, "shear_sound_speed_of_a_polycrystal_in_km/s": 3.83, "Debye_mean_of_the_sound_speeds_in_km/s": 4.21, "highest_sound_speed_in_any_direction_in_km/s": 7.95, "lowest_sound_speed_in_any_direction_in_km/s": 2.83, "acoustic_impedance_of_a_polycrystal_in_MRayl": 58.3, "Debye_temperature_from_the_elastic_constants_in_K": 579, "least_lattice_thermal_conductivity_at_300_K_by_Cahill's_model_in_W/(m_K)": 1.38, "lattice_thermal_conductivity_at_300_K_by_Slack's_formula_in_W/(m_K)": null}, "notes_on_the_results": {"notes": ["Sound, from the elastic constants by the DFT code's LDA: in a polycrystal 7.31 km/s lengthwise and 3.83 in shear, from a bulk modulus of 270 GPa, a shear modulus of 117 GPa and a density of 7.98 g/cm³. Its acoustic impedance is 58.3 MRayl.", "The three waves' speeds in km/s are 6.68, 4.69 and 4.69 along a. Over all directions they range from 2.83 to 7.95.", "Debye temperature: 579 K, from a mean speed of 4.21 km/s, which is over the single crystal's directions and weights the slowest waves most.", "Cahill's model gives 1.38 W/(m K) at 300 K for the conductivity that its lattice would have as a glass, which is roughly the least that it could have.", "In LDA it is a metal, whose electrons carry and scatter heat, so Slack's estimate is left out."]}, "run_times": {"this_calculation": ["LDA relaxation in a fixed cell for the elastic constants, 3 runs (4 atoms, 19×19×19 k-mesh, spin-polarised): from 7 s (1 step) to 48 s (3 steps) on 16 vCPUs, summing to 95 s."]}}